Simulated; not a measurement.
{"formula": "Sr6AuN", "space_group": "C2/m", "property": "electric field gradients and quadrupole couplings", "method": {"name": "r²SCAN+rVV10", "program": "dft", "known_error": "These runs use the DFT code's usual PAW data, as the ground state did."}, "notes": ["The gradients are for atoms at rest. Vzz is the tensor's principal value of largest size. A coupling is the size of eQVzz/h, for the isotope's tabulated quadrupole moment Q (Stone, IAEA, INDC(NDS)-0833, 2021). A site's number counts its element's sites in the structure's order.", "Spin–orbit coupling is left out, which can move the gradients at and beside Au. In our tests it moved some heavy elements' by next to nothing, and Bi's in Bi₂Se₃ by over half.", "The gradients are those of the magnetic state, whose order, uneven filling of the orbitals or slight distortion can give a site a gradient or an asymmetry that the structure's symmetry forbids. Where it makes a site's atoms differ, the largest is given. An NQR line leaves out the hyperfine field of that order, which would split it."], "caution": "Some of these results are doubtful; see the notes after them.", "values": {"sites": {"Sr1": {"Vzz_1e21_V_per_m2": -12.8, "asymmetry": 0.02, "isotope": "87Sr", "quadrupole_coupling_size_MHz": 94.3, "highest_NQR_line_MHz": 15.7}, "Sr2": {"Vzz_1e21_V_per_m2": -6.52, "asymmetry": 0.56, "isotope": "87Sr", "quadrupole_coupling_size_MHz": 48.1, "highest_NQR_line_MHz": 7.8}, "Au": {"Vzz_1e21_V_per_m2": 9.69, "asymmetry": 0.98, "isotope": "197Au", "quadrupole_coupling_size_MHz": 128, "highest_NQR_line_MHz": 73.6}, "N": {"Vzz_1e21_V_per_m2": 0.25, "asymmetry": 0.81, "isotope": "14N", "quadrupole_coupling_size_MHz": 0.125, "highest_NQR_line_MHz": 0.119}}}, "structure": {"cell": {"a": 7.333, "b": 12.471, "c": 7.11, "beta": 106.8}, "sites": [["Sr", "4i", 0.2569, 0, 0.7091], ["Sr", "8j", 0.2016, 0.3504, 0.7348], ["Au", "2a", 0, 0, 0], ["N", "2d", 0, 0.5, 0.5]], "relaxed_in": "r²SCAN+rVV10", "starting_structure": "a calculated one from the Alexandria database"}, "ground_state": {"method": "r²SCAN+rVV10", "program": "dft", "energy_above_hull_meV_per_atom": 60, "magnetic_order": "ferromagnetic", "kind_of_order_is_decided_in_this_method": false}, "notes_on_the_results": {"notes": ["The gradient at Au is less sure than the known error says. Those of linear gold(I) were 11 to 38% too small, and those of square-planar gold(III) up to 1.9 mm/s off, most of all where the measured one is near zero.", "At Sr1, Sr2 and N, a coarser mesh of k-points may change the gradient by up to a quarter, or by 0.04 × 10²¹ V/m² where it is small.", "Where the asymmetry is near 1, Vzz's sign and axis say little.", "The remaining notes are on the crystal's structure and ground state.", "The magnetic order is undecided, since no order with opposed spins was tried. DFT often gives a metal weak moments that the real one lacks, so this one's may not be real."]}, "run_times": {"this_property": ["r²SCAN+rVV10 single point with electric field gradients (8 atoms, 1,452 k-points, spin-polarised): 4.8 min on 16 vCPUs (Intel Xeon).", "r²SCAN+rVV10 single point with electric field gradients on a coarser k-mesh as a check (8 atoms, 600 k-points, spin-polarised): 2.6 min on 16 vCPUs (Intel Xeon).", "Together these used 2.0 vCPU-hours."]}}